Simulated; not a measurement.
{"formula": "BaNdMn2O5", "space_group": "P4/mmm", "property": "phonon spectrum", "method": {"name": "harmonic phonons by finite displacements in r²SCAN+U", "program": "Our DFT code for the forces and phonopy 4.13 for the interpolation, with our own scripts for the force constants and sums", "known_error": "In our tests of r²SCAN, 11 of 136 crystals with a measured structure had an imaginary mode, and in 7 crystals whose lowest mode was at 20i to 73i cm⁻¹, VASP's lay within 9 cm⁻¹ of it."}, "notes": ["The force constants are from frozen waves at 8 distinct wavevectors, on a superlattice that is at least 11 Å across.", "The electrons are smeared by 0.15 eV, which weakens any anomaly that comes from the Fermi surface.", "The zone's boundary is listed only where a wave doubles the cell.", "r²SCAN can invent an imaginary mode in a magnetic metal: in our test it gave a stable ferromagnet (hcp Co) a large one, in two programs.", "The k-points can move a metal's low modes far: in our tests a denser mesh raised one by half in one metal, and made a large imaginary one real in another.", "The dispersion's lines are in the reciprocal axes of the conventional cell, and run from Γ up to the wave that doubles the primitive cell. A point with * is interpolated, which is least sure for the lowest branches, and can make a real mode imaginary.", "A negative frequency is an imaginary one.", "Our tests of these vibrations against measurement had no crystal with a partly filled 4f shell in the core.", "The remaining notes are on the crystal's structure and ground state.", "Nd is calculated as trivalent, with its 4f electrons held in the core, so their moment and levels are left out. Its PAW file is pslibrary's, regenerated with an added f projector that was set by agreement with VASP.", "r²SCAN+U can choose the wrong magnetic order, or give one to a crystal that really has none."], "caution": "Some of these results are doubtful; see the notes after them.", "structure": {"cell": {"a": 3.981, "c": 7.709}, "sites": [["Ba", "1a", 0, 0, 0], ["Nd", "1b", 0, 0, 0.5], ["Mn", "2h", 0.5, 0.5, 0.2614], ["O", "1c", 0.5, 0.5, 0], ["O", "4i", 0, 0.5, 0.3057]], "relaxed_in": "r²SCAN+U (U = 1.7 eV on Mn)", "starting_structure": "a calculated one from the Materials Project"}, "values": {"has_imaginary_modes": true, "most_imaginary_frequency_cm-1": -118, "most_imaginary_at": "M", "highest_frequency_cm-1": 550, "optical_frequencies_at_gamma_cm-1": [85, 85, 105, 158, 158, 160, 163, 163, 191, 237, 237, 247, 288, 312, 335, 335, 368, 368, 430, 511, 511, 514, 514, 542], "frequencies_at_zone_boundary_cm-1": {"M": [-118, 66, 70, 104, 104, 132, 135, 135, 155, 191, 191, 250, 250, 257, 257, 300, 312, 312, 324, 324, 338, 338, 374, 382, 417, 508, 535], "A": [-89, -74, 84, 100, 100, 125, 134, 134, 158, 165, 165, 248, 257, 291, 291, 297, 303, 303, 328, 328, 329, 329, 375, 382, 427, 501, 540], "Z": [60, 60, 62, 62, 92, 112, 147, 147, 168, 171, 171, 173, 237, 239, 239, 308, 336, 336, 358, 367, 367, 412, 512, 512, 513, 513, 550], "X": [73, 76, 108, 109, 110, 155, 162, 188, 201, 229, 242, 247, 269, 269, 275, 308, 314, 324, 370, 372, 380, 382, 400, 477, 491, 502, 541], "R": [76, 80, 94, 108, 118, 129, 183, 184, 186, 203, 217, 268, 275, 284, 294, 306, 327, 331, 351, 370, 374, 376, 422, 466, 493, 500, 550]}, "dispersion_cm-1": {"(ζ, 0, 0)": {"ζ = 0": [0, 0, 0, 85, 85, 105, 158, 158, 160, 163, 163, 191, 237, 237, 247, 288, 312, 335, 335, 368, 368, 430, 511, 511, 514, 514, 542], "ζ = 1/4*": [58, 73, 95, 97, 102, 119, 163, 163, 173, 185, 208, 236, 247, 256, 270, 274, 316, 334, 369, 371, 374, 432, 442, 452, 490, 497, 541], "ζ = 1/2": [73, 76, 108, 109, 110, 155, 162, 188, 201, 229, 242, 247, 269, 269, 275, 308, 314, 324, 370, 372, 380, 382, 400, 477, 491, 502, 541]}, "(ζ, ζ, 0)": {"ζ = 0": [0, 0, 0, 85, 85, 105, 158, 158, 160, 163, 163, 191, 237, 237, 247, 288, 312, 335, 335, 368, 368, 430, 511, 511, 514, 514, 542], "ζ = 1/4": [68, 78, 96, 109, 111, 132, 166, 189, 190, 205, 209, 223, 249, 254, 266, 275, 306, 327, 334, 347, 380, 418, 420, 420, 427, 477, 539], "ζ = 1/2": [-118, 66, 70, 104, 104, 132, 135, 135, 155, 191, 191, 250, 250, 257, 257, 300, 312, 312, 324, 324, 338, 338, 374, 382, 417, 508, 535]}, "(0, 0, ζ)": {"ζ = 0": [0, 0, 0, 85, 85, 105, 158, 158, 160, 163, 163, 191, 237, 237, 247, 288, 312, 335, 335, 368, 368, 430, 511, 511, 514, 514, 542], "ζ = 1/4*": [33, 33, 56, 79, 79, 115, 151, 151, 167, 168, 168, 181, 237, 238, 238, 310, 323, 335, 335, 368, 368, 424, 511, 511, 513, 513, 547], "ζ = 1/2": [60, 60, 62, 62, 92, 112, 147, 147, 168, 171, 171, 173, 237, 239, 239, 308, 336, 336, 358, 367, 367, 412, 512, 512, 513, 513, 550]}}, "density_of_states": {"bin_width_cm-1": 40, "percent_of_modes": [0, 6, 13, 5, 12, 8, 11, 9, 10, 7, 6, 5, 5, 4], "percent_imaginary": 0.2}, "mean_frequency_cm-1": null, "zero_point_energy_meV_per_atom": null, "vibrational_entropy_J_per_K_mol_atoms": null, "isochoric_heat_capacity_J_per_K_mol_atoms": null}, "ground_state": {"method": "r²SCAN+U", "program": "our DFT code", "energy_above_hull_meV_per_atom": 0, "magnetic_order_without_4f_moments": "antiferromagnetic", "kind_of_order_is_decided_in_this_method": false}, "notes_on_the_results": {"notes": ["The imaginary modes weren't calculated again with more k-points, although too few can make one where the bands are steep.", "There are imaginary modes at 2 of the 8 wavevectors that were calculated. The lowest calculated mode is 118i cm⁻¹ at M. It has 59% of its kinetic energy on O and 41% on Mn. O moves furthest. So the crystal, as calculated, would distort at 0 K, unless zero-point motion prevents it. Heat can make such a structure stable, which harmonic phonons can't show.", "The sums over the modes don't count as values, since they need every mode to be real. With every imaginary mode, which is 0.2% of all, taken as a real one of the same size, the sums over the zone give a mean frequency of 269 cm⁻¹, a zero-point energy of 49.9 meV per atom, and at 298 K an entropy of 24.3 and a heat capacity of 21.3 J/(K·mol of atoms). The lowest gap in the spectrum runs from 514 to 535 cm⁻¹.", "It's calculated as a metal, without LO–TO splitting, so if the real crystal has a gap, the top of each band of modes may be too low.", "The forces are those of its calculated antiferromagnetic order at 0 K.", "The remaining notes are on the crystal's structure and ground state.", "The Mn ions lie on a symmetry axis and, by a rough count from the net moment, may have their d level partly filled, and no run started from a Jahn–Teller distortion that alternates from ion to ion. So r²SCAN+U could have missed a gap that needs such a distortion, or an order of the orbitals or charges.", "The crystal comes out as a metal with its U, which suits insulators: a U favours moments, and an order of charges or orbitals that would open a gap can be missed."]}, "run_times": {"this_property": ["Our DFT code, r²SCAN+U single point, 39 runs (spin-polarised): from 31 s (9 atoms, 1,024 k-points) to 11 min (36 atoms, 256 k-points) on 16 vCPUs (Intel Xeon), summing to 2.4 h.", "phonopy, phonon spectrum and thermal properties from given force constants (9 atoms): 2 s on 4 vCPUs (AMD EPYC).", "phonopy, phonon density of states from given force constants (9 atoms): 2 s on 4 vCPUs (AMD EPYC).", "phonopy, phonon dispersion from given force constants (9 atoms): 2 s on 4 vCPUs (AMD EPYC).", "Together these used 38 vCPU-hours."]}}